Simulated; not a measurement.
{"material": "P6₃/mmc C(0001) on P4/mmm TiAl(101)", "family": "joints between two conductors", "design": {"substrate": "TiAl", "film": "C P6_3/mmc", "fit": 1}, "method": "One abrupt interface between two stoichiometric slabs in vacuum, at 0 K, with the film strained to the substrate. Indices are on the axes of each space group's standard setting. Each crystal was relaxed beforehand in r²SCAN+rVV10 in VASP. The learned potential PET-MAD ranked its faces and endings, and with D3 chose the arrangement, and but for magnetic metals and some other magnets set the film's thinning and inner displacements and each slab's far face, which DFT holds as they are. r²SCAN+rVV10 in our DFT code (PAW, 480 eV, dipole correction) relaxed up to 6 Å on each side of the interface, and the same atoms of each slab alone, for up to three pairs of endings. The values are those of the pair with the highest work of separation less the cost of its two cuts, which is the potential's less what the bare slabs gain in DFT.", "check_against_measurements": {"summary": "The works were compared with published values for 30 pairs. The 6 pairs of solid elements, whose values rest on estimated surface energies, were 0.27 J/m² off (root mean square), but the 24 of a metal on a carbide, nitride or boride, mostly measured as liquid drops and then raised by 28% (the median by which the solid metals' calculated surface energies exceed their liquids' measured surface tensions), were 1.3 J/m² too high on average, and their differences hardly beat predicting none (1.15 against 1.26 J/m²). The work functions of 41 faces, nearly all of elements, were 0.31 eV off, and 0.11 eV too low on average. Works between other compounds, and the distance, are unchecked. About a fifth of the library was added after this comparison: most of its magnets, ordered alloys and semimetals, every crystal of over 24 atoms, and those with Pr, Nd or a noble gas.", "properties": {"work of separation": {"bar": "missed, with an error in a change of 1.18 J/m², against a bar of 0.45 and 1.44 for predicting no change", "least_change_taken_as_resolved": "1.45 J/m²"}, "contact potential": {"bar": "missed, with an error in a change of 0.41 eV, against a bar of 0.30 and 0.82 for predicting no change", "least_change_taken_as_resolved": "0.45 eV"}}}, "warnings": ["Nothing tests how far the two crystals would react in time, or whether this interface could be grown. Other faces, endings or oxygen contents can give very different values."], "caution": "Some of these results are doubtful; see the notes after them.", "substrate": {"formula": "TiAl", "space_group": "P4/mmm", "lattice_lengths_A": [2.806, 2.806, 4.061], "face": "(101)", "cells_in_the_ending": 1, "outer_planes_before_relaxing": "TiAl, TiAl at 2.3 Å", "on_the_relaxed_bare_face": "each element's outermost atom lies at a depth of 0.0 Å for Al and 0.1 Å for Ti", "bare_work_function_eV": 4.4}, "film": {"formula": "C", "space_group": "P6_3/mmc", "lattice_lengths_A": [2.456, 2.456, 6.64], "face": "(0001)", "cells_in_the_ending": 1, "outer_planes_before_relaxing": "C₂, C₂ at 3.3 Å", "note": "The lattice lengths are the unstrained crystal's, and the bare levels the strained film's.", "bare_work_function_eV": 4.25}, "fit": "8 cells of C(0001) on 3 of TiAl(101), with [11-20] along [10-1], in 41.6 Å² and 94 atoms; the film is strained by +0.5% and −1.1% in the plane and +0.2% along its normal", "values": {"work_of_separation_J_per_m2": 0.51, "shortest_distance_across_A": 2.27, "contact_potential_eV": -0.15}, "standard_errors": {"contact_potential_eV": 0.17}, "definitions": {"work_of_separation_J_per_m2": "The energy to part the interface into two relaxed slabs, with the film still strained.", "shortest_distance_across_A": "The shortest distance between an atom of the substrate and one of the film.", "contact_potential_eV": "The film's work function less the substrate's, on the bare faces that join.", "standard_errors": "Rough allowances for tied endings, a field in a slab, charge in r²SCAN's bands or a semimetal's gap on the k-mesh. They aren't statistical, and leave out the method's own error."}, "search": ["the learned potential PET-MAD, with D3's dispersion, relaxed 32 placings, and has a work of separation of 0.38 J/m² for this one", "TiAl ends, before relaxing and in one cell of its face, in TiAl, TiAl at 2.3 Å", "C ends, before relaxing and in one cell of its face, in C₂, C₂ at 3.3 Å", "TiAl's (101) is (111) on the fcc-like axes that are often used for it"], "other_endings": [], "bonding": "shortest distance across 2.27 Å (C–Ti, the film's atom first); contacts within 1.17 times their covalent radii and 0.7 Å of both atoms' shortest: C–Ti 33.7 per nm² at 2.27–2.68 Å", "structure": {"cell_A": [[0.0, 4.936, 0.0], [-8.419, 0.0, 0.0], [0.0, 0.0, 35.84]], "symbols": "Ti Al Ti Al Ti Al Ti Al Ti Al Ti Al Ti Al Ti Al Ti Al Ti Al Ti Al Ti Al Ti Al Ti Al Ti Al C C C C C C C C C C C C C C C C C C C C C C C C C C C C C C C C C C C C C C C C C C C C C C C C C C C C C C C C C C C C C C C C", "substrate_atoms": 30, "positions_from_the_learned_potential_A": [[-5.61, 3.51, 6.97], [-4.21, 1.05, 6.85], [-5.61, 0.16, 9.25], [-4.21, 2.63, 9.22], [-5.61, 1.75, 11.54], [-4.21, 4.21, 11.54], [-5.61, 3.37, 13.83], [-4.22, 0.85, 13.86], [-5.62, 4.89, 16.34], [-4.21, 2.42, 15.96], [-2.81, 3.51, 6.97], [-1.4, 1.05, 6.85], [-2.81, 0.16, 9.25], [-1.4, 2.63, 9.22], [-2.81, 1.75, 11.54], [-1.4, 4.21, 11.54], [-2.8, 3.35, 13.81], [-1.4, 0.84, 13.85], [-2.83, 4.88, 16.23], [-1.41, 2.39, 15.97], [-0.0, 3.51, 6.97], [-7.02, 1.05, 6.85], [-0.0, 0.16, 9.25], [-7.01, 2.63, 9.22], [0.0, 1.75, 11.54], [-7.02, 4.21, 11.54], [-0.0, 3.35, 13.81], [-7.01, 0.85, 13.86], [-8.4, 4.88, 16.22], [-7.02, 2.42, 15.96], [-0.63, 4.05, 28.99], [-7.64, 4.05, 28.99], [-0.62, 4.06, 25.49], [-8.34, 0.35, 25.49], [-0.64, 4.06, 22.01], [-7.65, 4.06, 22.01], [-0.7, 4.05, 18.58], [-0.02, 0.35, 18.57], [-6.94, 2.81, 28.99], [-5.54, 2.81, 28.99], [-6.93, 2.82, 25.49], [-6.23, 4.06, 25.49], [-6.95, 2.83, 22.01], [-5.55, 2.83, 22.01], [-7.03, 2.81, 18.69], [-6.32, 4.04, 18.6], [-0.63, 1.58, 28.99], [-7.64, 1.58, 28.99], [-0.62, 1.59, 25.49], [-8.34, 2.82, 25.49], [-0.64, 1.59, 22.02], [-7.65, 1.59, 22.01], [-0.71, 1.59, 18.68], [-0.01, 2.81, 18.69], [-6.94, 0.34, 28.99], [-5.54, 0.34, 28.99], [-6.93, 0.35, 25.49], [-6.23, 1.59, 25.49], [-6.95, 0.36, 22.01], [-5.55, 0.36, 22.01], [-7.02, 0.35, 18.49], [-6.32, 1.59, 18.64], [-4.84, 4.05, 28.99], [-3.43, 4.05, 28.99], [-4.83, 4.06, 25.49], [-4.13, 0.35, 25.49], [-4.85, 4.06, 22.02], [-3.44, 4.06, 22.02], [-4.92, 4.04, 18.6], [-4.22, 0.34, 18.5], [-2.73, 2.81, 28.99], [-1.33, 2.81, 28.99], [-2.72, 2.82, 25.49], [-2.02, 4.06, 25.49], [-2.74, 2.83, 22.02], [-1.34, 2.83, 22.01], [-2.82, 2.81, 18.7], [-2.12, 4.05, 18.59], [-4.84, 1.58, 28.99], [-3.43, 1.58, 28.99], [-4.83, 1.59, 25.49], [-4.13, 2.82, 25.49], [-4.85, 1.59, 22.02], [-3.44, 1.59, 22.02], [-4.92, 1.59, 18.64], [-4.22, 2.8, 18.69], [-2.73, 0.34, 28.99], [-1.33, 0.34, 28.99], [-2.72, 0.35, 25.49], [-2.02, 1.59, 25.49], [-2.74, 0.36, 22.02], [-1.34, 0.36, 22.01], [-2.81, 0.35, 18.58], [-2.11, 1.59, 18.68]], "relaxed_positions_A": [[-5.61, 3.51, 6.97], [-4.21, 1.05, 6.85], [-5.61, 0.16, 9.25], [-4.21, 2.63, 9.22], [-5.61, 1.75, 11.54], [-4.21, 4.21, 11.54], [-5.61, 3.38, 13.79], [-4.23, 0.89, 13.87], [-5.61, 5.0, 16.58], [-4.25, 2.47, 15.98], [-2.81, 3.51, 6.97], [-1.4, 1.05, 6.85], [-2.81, 0.16, 9.25], [-1.4, 2.63, 9.22], [-2.81, 1.75, 11.54], [-1.4, 4.21, 11.54], [-2.82, 3.32, 13.85], [-1.4, 0.86, 13.85], [-2.81, 4.99, 16.27], [-1.4, 2.47, 15.96], [-0.0, 3.51, 6.97], [-7.02, 1.05, 6.85], [-0.0, 0.16, 9.25], [-7.01, 2.63, 9.22], [0.0, 1.75, 11.54], [-7.02, 4.21, 11.54], [0.02, 3.32, 13.85], [-7.0, 0.89, 13.87], [-8.42, 4.99, 16.26], [-6.97, 2.47, 15.98], [-0.78, 4.02, 28.8], [-7.79, 4.02, 28.8], [-0.77, 4.03, 25.29], [-8.49, 0.33, 25.29], [-0.61, 3.99, 21.9], [-7.62, 3.99, 21.91], [-0.69, 3.81, 18.43], [-0.01, 0.11, 18.53], [-7.09, 2.79, 28.8], [-5.69, 2.79, 28.8], [-7.08, 2.8, 25.29], [-6.38, 4.03, 25.29], [-6.92, 2.76, 21.92], [-5.51, 2.76, 21.93], [-7.03, 2.58, 18.68], [-6.32, 3.81, 18.66], [-0.78, 1.55, 28.8], [-7.79, 1.55, 28.8], [-0.77, 1.56, 25.29], [-8.49, 2.8, 25.29], [-0.6, 1.52, 21.9], [-7.62, 1.52, 21.92], [-0.69, 1.35, 18.41], [0.01, 2.58, 18.57], [-7.09, 0.32, 28.8], [-5.69, 0.32, 28.8], [-7.08, 0.33, 25.29], [-6.38, 1.56, 25.29], [-6.92, 0.29, 21.92], [-5.51, 0.29, 21.93], [-7.01, 0.11, 18.53], [-6.32, 1.35, 18.64], [-4.99, 4.02, 28.8], [-3.58, 4.02, 28.8], [-4.98, 4.03, 25.29], [-4.28, 0.33, 25.29], [-4.81, 3.99, 21.93], [-3.41, 3.99, 21.92], [-4.92, 3.81, 18.66], [-4.22, 0.11, 18.54], [-2.88, 2.79, 28.8], [-1.48, 2.79, 28.8], [-2.87, 2.8, 25.29], [-2.17, 4.03, 25.29], [-2.71, 2.76, 21.91], [-1.3, 2.76, 21.9], [-2.83, 2.58, 18.58], [-2.13, 3.81, 18.44], [-4.99, 1.55, 28.8], [-3.58, 1.55, 28.8], [-4.98, 1.56, 25.29], [-4.28, 2.8, 25.29], [-4.81, 1.52, 21.93], [-3.41, 1.52, 21.92], [-4.92, 1.35, 18.65], [-4.21, 2.58, 18.69], [-2.88, 0.32, 28.8], [-1.48, 0.32, 28.8], [-2.87, 0.33, 25.29], [-2.17, 1.56, 25.29], [-2.71, 0.29, 21.91], [-1.3, 0.29, 21.9], [-2.81, 0.11, 18.54], [-2.13, 1.35, 18.43]], "largest_force_eV_per_A": 0.078}, "notes_on_the_results": {"warnings": ["C has few states at its Fermi level, which its faces, strain or doping can therefore move, and it's calculated without spin–orbit coupling. On this k-mesh its slab shows a gap of 0.34 eV, within which that level is unsure, and the standard errors allow half of it."]}, "run_times": ["structure search with the learned potential PET-MAD and D3 (94 atoms): 269 s on 16 vCPUs (AMD EPYC).", "r²SCAN+rVV10 relaxation of a slab in our DFT code, 3 runs (30 to 94 atoms): 33 to 296 s each on 16 vCPUs (Intel Xeon).", "r²SCAN+rVV10 single point of a slab in our DFT code, 3 runs (30 to 94 atoms): 87 to 307 s each on 16 vCPUs (Intel Xeon)."]}